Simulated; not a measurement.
{"formula": "AmI2", "space_group": "P2_1/c", "property": "magnetic ground state among collinear orders", "method": {"name": "r²SCAN+rVV10", "program": "dft", "known_error": "On compounds of Ce, Yb and the actinides in our tests, it told rightly whether a magnet has a net moment or is an antiferromagnet in 29 of 41, and gave moments to 30 of 43 that have no magnetic order."}, "notes": ["The moments are spins alone, and a site's is that within a sphere whose radius is about 0.4 of its atom's shortest bond.", "A label such as I1 counts that element's sites, in the structure's order.", "The values with spin–orbit coupling rest on a further run, with no atom moved and the spins started along c. All the others leave it out.", "Nearly all the compounds of Am from which the hull is built are copies of like elements' compounds, so a missing competing phase is likelier than usual.", "In our tests against measurement, r²SCAN bound trivalent americium too weakly, by about 0.8 eV for each Am atom, and tetravalent by 0.4. So it can make americium divalent where it really isn't.", "r²SCAN puts the filled 5f levels of americium too high and the empty ones too low, so the real gap may be much wider than r²SCAN's, as it was by 1.5 to 2 eV in our tests of three dioxides.", "The ground state's two gaps alone don't show whether spin–orbit coupling has inverted the bands.", "With spin–orbit coupling a gap in r²SCAN+rVV10 is usually too narrow, unless the bands are inverted, so it needn't be nearer the real one than the gap without."], "caution": "Some of these results are doubtful; see the notes after them.", "values": {"magnetic_order": "ferromagnetic", "kind_of_order_is_decided_in_this_method": true, "net_moment_μB_per_formula_unit": 7.0, "magnetisation_T": 0.7, "site_moments_μB": {"Am": 6.73, "I1": -0.04, "I2": -0.03}, "with_spin_orbit": {"sizes_of_spin_moments_μB": {"Am": 6.57}, "net_spin_moment_μB_per_formula_unit": 6.87}, "without_it_on_the_same_k_points": {"sizes_of_spin_moments_μB": {"Am": 6.73}, "net_spin_moment_μB_per_formula_unit": 7.0}, "list_of_orders": [{"order": "parallel spins", "energy_meV_per_magnetic_atom": 0}, {"order": "spins opposed in none of the Am–Am pairs at 4.63 Å, all at 5.01 Å, none at 5.03 Å, all at 6.12 Å and none at 6.35 Å", "energy_meV_per_magnetic_atom": 4.1}, {"order": "spins opposed in none of the Am–Am pairs at 4.63 Å, half at 5.01 Å, 1/4 at 5.03 Å, 1/4 at 6.12 Å and 1/4 at 6.35 Å", "energy_meV_per_magnetic_atom": 4.4}, {"order": "spins opposed in none of the Am–Am pairs at 4.63 Å, none at 5.01 Å, half at 5.03 Å, half at 6.12 Å and half at 6.35 Å", "energy_meV_per_magnetic_atom": 7.1}, {"order": "spins opposed in none of the Am–Am pairs at 4.63 Å, none at 5.01 Å, all at 5.03 Å, all at 6.12 Å and all at 6.35 Å", "energy_meV_per_magnetic_atom": 10.5}]}, "structure": {"cell": {"a": 7.389, "b": 8.207, "c": 7.779, "beta": 97.52}, "sites": [["Am", "4e", 0.2069, 0.0558, 0.3082], ["I", "4e", 0.0865, 0.7241, 0.5025], ["I", "4e", 0.3993, 0.1068, 0.717]], "relaxed_in": "r²SCAN+rVV10", "starting_structure": "a measured one from the Crystallography Open Database"}, "ground_state": {"method": "r²SCAN+rVV10", "program": "dft", "energy_above_hull_meV_per_atom": 0}, "notes_on_the_results": {"notes": ["By their coarse meshes of k-points, the list's energies can be several meV off.", "Its volume ends 6% smaller than in the measured structure from which it began, which is beyond the usual error.", "The pairs that I bridges at over 140° are Am–I–Am at 6.12 Å (142°) and 6.35 Å (146°).", "This is the lowest state found from 15 collinear starts. The list's distances and energies, per Am, are from rougher runs with fewer k-points, on the structure relaxed from parallel spins. With the full k-points, and relaxed only where that promised a gain, the best other state lies 4.2 meV per Am higher. The gap depends on the magnetic order: on the k-points of the final runs in r²SCAN+rVV10, an order with opposed spins at +4.2 meV per Am has a gap about 0.3 eV wider than the given order's. The list leaves out further states, from +7.8 up."]}}